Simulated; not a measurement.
{"formula": "Bi10Te3", "space_group": "R-3m", "property": "surface energy and work function", "of": {"face": "(0 0 0 1)", "terminations": ["Bi, with Bi at 1.63 Å, Bi at 4.13 Å, Bi at 5.76 Å, Bi at 8.24 Å, Bi at 9.87 Å and Bi at 12.37 Å beneath it as cut", "Te, with Bi at 1.68 Å beneath it as cut"]}, "method": {"name": "r²SCAN+rVV10 on a slab", "program": "dft", "known_error": "In our r²SCAN tests, work functions were 0.2 eV too low on average and up to 0.7 (37 faces of 16 crystals), and five elements' mean surface energies within 21% of measurement; compounds' are untested."}, "notes": ["The surface stress is rough: in our test on one face of a metal, it went from 0.8 to 1.9 N/m with the mesh and the thickness.", "Layers, chains or molecules can stay where the learned potential left them, with forces under the limit, so the outer atoms' moves are unsure.", "The cut breaks only long contacts, 17.3 Bi–Te (3.63 Å) per nm², for the two new faces together.", "The slab's two sides differ, so its energy and stress are their means, and any pair of numbers is in the order of the terminations.", "The slab is bare and stoichiometric. A learned potential (PET-OMat) chose its cut and starting positions, from which r²SCAN+rVV10 relaxed it, with its middle held. A reconstruction may have been missed, and no other thickness was tried.", "The values leave out spin–orbit coupling."], "caution": "The crystal's structure or ground state is in some doubt; see the notes after the results.", "values": {"mean_surface_energy_J_per_m2": 0.24, "work_function_eV": [4.09, 4.53], "mean_tensile_surface_stress_averaged_over_directions_N_per_m": 0.6, "outer_atoms_move_out_from_slab_middle_A": [{"Bi": 0.01}, {"Te": -0.01}]}, "structure": {"cell": {"a": 4.479, "c": 79.281}, "sites": [["Bi", "6c", 0, 0, 0.0784], ["Bi", "6c", 0, 0, 0.151], ["Bi", "6c", 0, 0, 0.2344], ["Bi", "6c", 0, 0, 0.3083], ["Bi", "6c", 0, 0, 0.4638], ["Te", "3a", 0, 0, 0], ["Te", "6c", 0, 0, 0.3795]], "relaxed_in": "r²SCAN+rVV10", "starting_structure": "a calculated one, made by putting other elements into a structure from the Materials Project or the Crystallography Open Database and relaxing it with the learned potential PET-OMat", "slab": {"atoms": 13, "thickness_A": 26.4, "surface_cell": {"a": 4.48, "b": 4.48, "gamma": 120.0}}}, "ground_state": {"method": "r²SCAN+rVV10", "program": "dft", "energy_above_hull_meV_per_atom": 6, "magnetic_order": "none"}, "notes_on_the_results": {"notes": ["The remaining notes are on the crystal's structure and ground state.", "The ground state's bands, in r²SCAN+rVV10, touch or overlap only slightly, and that functional can close a real gap."]}, "run_times": {"this_property": ["The learned potential PET-OMat, first guess at the structure, which DFT may not use (13 atoms): 12 s on 4 vCPUs (AMD EPYC).", "The learned potential PET-OMat, screening and relaxations of candidate slabs, 3 runs (at most 128 atoms): from 59 s (1 face) to 7.3 min (16 faces) on 16 vCPUs (AMD EPYC), summing to 10 min.", "r²SCAN+rVV10 relaxation in a fixed cell, 4 runs (cell with vacuum): from 14 s (13 atoms, 81 k-points, 5 steps) to 5.2 min (39 atoms, 18 k-points, 20 steps) on 16 vCPUs (AMD EPYC), summing to 10 min.", "r²SCAN+rVV10 single point, 5 runs: from 13 s (13 atoms, 169 k-points, cell with vacuum) to 1.8 min (52 atoms, 26 k-points, cell with vacuum) on 16 vCPUs (AMD EPYC), summing to 6.5 min.", "r²SCAN+rVV10 single point (13 atoms, 507 k-points): 30 s on 16 vCPUs (AMD EPYC).", "r²SCAN+rVV10 single point (13 atoms, 520 k-points): 2.5 min on 4 vCPUs (Intel Xeon 6975P-C).", "Together these used 7.4 vCPU-hours.", "These runs were for 4 cuts of its faces together."]}}